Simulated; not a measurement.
{"formula": "Hf2ON2", "space_group": "Cc", "property": "effective masses", "method": {"name": "r²SCAN without spin–orbit coupling or phonons, as the bare bands' conductivity masses, averaged over each edge's carriers at 300 K", "program": "The DFT code and BoltzTraP2 26.3.1", "known_error": "In our tests against HSE06 with spin–orbit coupling, r²SCAN's mean masses were 8% off for the electrons of 12 semiconductors and 13% off for the holes of nine, which were mostly too light."}, "notes": ["A carrier's mass is the harmonic mean over directions.", "The distance to the next band is the least at one k-point, among the states within 0.1 eV of the edge.", "Coordinates of k are in the reciprocal axes of the conventional cell.", "The remaining notes are on the crystal's structure and ground state.", "The gap in r²SCAN is typically 20 to 30% too narrow, by our tests."], "structure": {"cell": {"a": 9.349, "b": 5.507, "c": 5.834, "beta": 123.27}, "sites": [["Hf", "4a", 0, 0.2315, 0], ["Hf", "4a", 0.2079, 0.261, 0.6431], ["O", "4a", 0.4442, 0.0953, 0.8359], ["N", "4a", 0.0924, 0.0471, 0.808], ["N", "4a", 0.2435, 0.4001, 0.3252]], "relaxed_in": "r²SCAN", "starting_structure": "a calculated one from the Materials Project"}, "values": {"electron_mass_mₑ": 1.3, "electron_masses_by_direction_mₑ": {"along b": 0.9, "at 3° from [10−1]": 1.2, "at 24° from the normal to the ab plane": 2.7}, "electron_density_of_states_mass_mₑ": 3.9, "effective_density_of_conduction_states_at_300_K_per_cm3": 1.9e+20, "conduction_bottom_at": "near k = (0.78, 0.3, −0.23)", "distance_to_the_next_conduction_band_eV": 0.23, "hole_mass_mₑ": 1.7, "hole_masses_by_direction_mₑ": {"at 22° from the normal to the ab plane": 1.2, "along [10−1]": 2.1, "along b": 2.1}, "hole_density_of_states_mass_mₑ": 4.1, "effective_density_of_valence_states_at_300_K_per_cm3": 2.1e+20, "valence_top_at": "near k = (0.78, 0.3, −0.23)", "distance_to_the_next_valence_band_eV": 0.32}, "ground_state": {"method": "r²SCAN", "program": "dft", "energy_above_hull_meV_per_atom": 73, "magnetic_order": "none"}, "notes_on_the_results": {"notes": ["The remaining notes are on the crystal's structure and ground state.", "The crystal lies 73 meV per atom above another structure of this formula, one from the Materials Project in space group P1."]}, "run_times": {"this_property": ["r²SCAN single point with band energies, 2 runs (10 atoms, 72 k-points): 10 s (bands at 2 k-points) and 24 s (bands at 116 k-points) on 4 vCPUs (AMD EPYC).", "r²SCAN single point with band energies, 4 runs (10 atoms, 72 k-points): from 12 s (bands at 244 k-points) to 24 s (bands at 320 k-points) on 16 vCPUs (AMD EPYC), summing to 68 s.", "BoltzTraP2, band interpolation and Boltzmann transport (10 atoms, 4 bands, 603 irreducible k-points): 9 s on 4 vCPUs (AMD EPYC).", "Together these used 21 vCPU-minutes."]}}